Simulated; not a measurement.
{"material": "amorphous SiO₂/largely crystalline HfO₂ with an oxide layer of 75% Ra and 25% Ta", "family": "dipole layers between amorphous silica and largely crystalline hafnia", "design": {"dopant": "Ra", "codopant": "Ta", "share": 25}, "added_cations_1e14_per_cm2": {"Ra": 5.44, "Ta": 1.81}, "method": "Learned potentials made this structure. NEP89 quenched the two films, and PET-MAD relaxed them, and then, with every mass set to 25 u, melted the middle of the stack at 5000 K, held it at 3200 K for 4.5 ps, cooled it to 1400 K in 9 ps and then to 100 K, and relaxed it. r²SCAN at 500 eV (PAW, Γ point, dipole correction) then relaxed it for up to 12 steps, towards 0.12 eV/Å. Atoms tagged 0 stayed where the potentials put them, and those tagged 2 moved as one body. The undoped stacks' and crystalline oxides' values were calculated beforehand in the DFT code, with the same PAW files. A threshold shift is the vacuum step of a blank, which is the same stack with a layer of HfO₂, less this stack's.", "check_against_measurements": "This method missed its check: for six elements, differences between mean shifts were 0.32 V off, where 0.25 was allowed and predicting no change gives 0.44. That supports a large change's direction, and not its size. The other quantities are unchecked. No measured shift was compared for Ra.", "limits": "There is no silicon channel, gate metal or fixed charge, and the layer was put at the interface by hand. The potentials have no explicit long-range electrostatics. PET-MAD's energies favour large dipoles more than r²SCAN's do, so it probably exaggerates differences between layers. The slab's free faces can set its gap. The melt's height is fixed by an assumed volume for each oxide, which the added thickness mostly repeats.", "note": "This is one small glass. Its step scatters from glass to glass by 0.6 to 1.2 V, depending on the layer, so only the mean of many is a prediction. A state's shares are as the DFT code divides it among the atoms, and another division would give other shares.", "zero_of_the_shifts": "The blank only adds HfO₂ to HfO₂, which should shift nothing, yet its vacuum step lies 0.26 ± 0.05 V from that of the stack with no layer, for an unknown cause. So the zero of these shifts is unsure by about that much, and those from the blank were mostly more negative than the measured ones.", "threshold_shift_of_all_cells_V": {"mean": -0.951, "standard_error": 0.089, "cells": 128, "mean_from_the_stack_with_no_layer": -0.686}, "r2SCAN": {"vacuum_step_hafnia_less_silica_eV": 0.111, "slab_gap_eV": 4.119, "highest_filled_state_shares": {"O": 0.95, "Si": 0.0, "Hf": 0.02, "Ra": 0.01, "Ta": 0.01}, "lowest_empty_state_shares": {"O": 0.7, "Si": 0.25, "Hf": 0.01, "Ra": 0.04, "Ta": 0.0}, "threshold_shift_V": -1.079, "largest_force_left_eV_per_angstrom": 0.196, "dopants": {"Ra": {"effective_coordination_number": 6.3, "oxygen_bond_angstrom": 2.821, "share_of_its_oxygens_on_Si": 0.4, "share_of_its_oxygens_on_Hf": 0.53}, "Ta": {"effective_coordination_number": 4.51, "oxygen_bond_angstrom": 1.906, "share_of_its_oxygens_on_Si": 0.11, "share_of_its_oxygens_on_Hf": 0.44}}, "Si_O_Si_bridges": 45, "oxygens_on_one_Si": 6, "O_O_bonds": 0}, "structure_from_the_learned_potentials": {"cell_angstrom": [10.5, 10.5, 30.0], "elements": "O O O Si O O Si O O Si Si Si O O Si Si O Si O Si O Si Si Si O O Si O Si O O O Si Si O O Si O O Si O O Si O O O O O O O O O O Si O Si Si O O Si O O O O O O O O Si O O O O Hf Hf O O O O O O O O Hf Hf O O Hf O O O Hf O O O O Hf Hf O O O O Hf O Hf O O O Hf O Hf Hf O O O O O Hf Hf Hf O O O Hf Hf O O Hf O Hf O O O Hf O Hf O O O O Hf O Hf O O Ra O O Ra Ta O O O O O Ra O Ra Ra Ta O Ra O", "tags": "0110111100111100010000100000110111010111101111010000110011100111100010102121122122212112121111111122221112222122121112211221221112222211211222111111111111111111111", "positions_angstrom": [[9.99, 1.163, 5.341], [7.589, 0.623, 13.497], [3.824, 9.42, 13.465], [6.334, 0.602, 7.131], [10.229, 8.15, 9.3], [7.916, 5.526, 12.781], [8.604, 0.082, 14.691], [0.559, 9.496, 11.297], [8.33, 4.993, 7.834], [7.31, 4.896, 9.098], [0.067, 1.756, 9.229], [4.294, 8.569, 9.842], [8.358, 9.382, 10.613], [0.277, 2.905, 10.327], [10.016, 8.405, 7.722], [2.273, 7.023, 6.951], [2.165, 5.665, 6.053], [9.466, 6.064, 12.73], [5.89, 4.426, 8.418], [10.462, 2.546, 6.13], [2.137, 4.033, 8.123], [7.879, 7.685, 5.908], [7.082, 4.439, 11.915], [8.198, 4.75, 6.217], [9.816, 9.944, 7.221], [5.176, 10.099, 6.579], [4.969, 8.501, 6.801], [7.59, 0.715, 6.113], [6.682, 1.41, 12.44], [1.517, 5.176, 10.453], [8.616, 7.689, 7.346], [6.99, 1.1, 10.912], [0.891, 3.988, 11.363], [9.777, 8.607, 10.772], [2.608, 6.528, 8.476], [7.748, 4.076, 10.443], [9.007, 10.452, 5.896], [6.967, 3.013, 12.714], [4.002, 4.844, 9.91], [7.845, 0.24, 9.857], [2.75, 0.399, 11.589], [3.49, 7.952, 6.357], [5.118, 5.845, 10.517], [9.623, 7.418, 11.865], [9.152, 1.093, 9.56], [5.091, 1.121, 12.645], [8.546, 9.016, 5.144], [10.105, 4.755, 12.026], [6.987, 0.029, 8.496], [0.841, 7.789, 7.001], [8.214, 6.169, 5.374], [1.482, 3.083, 5.77], [4.369, 7.234, 10.759], [4.172, 10.284, 12.201], [6.249, 7.796, 6.063], [5.566, 3.624, 7.019], [2.564, 5.125, 9.247], [6.588, 6.203, 9.828], [1.258, 0.67, 9.373], [2.477, 4.132, 6.538], [10.492, 2.224, 7.713], [8.044, 0.567, 16.156], [4.947, 9.681, 10.86], [2.743, 9.065, 9.684], [5.562, 5.008, 11.86], [5.664, 2.043, 7.331], [4.088, 3.887, 6.39], [4.992, 8.235, 8.39], [1.831, 10.159, 10.471], [6.736, 4.058, 5.97], [1.742, 3.376, 12.537], [9.41, 3.754, 5.787], [3.58, 0.443, 22.842], [8.9, 0.554, 20.568], [2.168, 5.699, 23.327], [2.586, 9.204, 16.848], [4.098, 1.531, 16.466], [8.789, 2.201, 24.806], [8.791, 9.197, 24.808], [10.047, 5.403, 20.505], [1.053, 0.45, 23.041], [6.304, 3.951, 23.042], [0.731, 9.2, 24.853], [8.887, 7.29, 20.707], [10.084, 0.449, 24.434], [1.438, 3.806, 15.577], [2.302, 5.809, 21.194], [2.169, 9.199, 23.327], [5.053, 0.424, 19.268], [8.79, 5.701, 24.809], [10.165, 9.168, 17.346], [8.722, 3.854, 20.665], [9.772, 2.399, 19.878], [5.884, 9.316, 17.384], [5.16, 7.441, 19.242], [8.601, 8.996, 14.932], [3.756, 7.532, 20.783], [6.327, 9.161, 19.548], [8.832, 7.444, 22.849], [3.539, 9.197, 24.8], [8.832, 0.445, 22.85], [0.73, 2.2, 24.854], [1.128, 9.128, 18.726], [2.4, 9.207, 21.185], [3.568, 4.044, 20.692], [6.305, 0.452, 23.041], [3.579, 3.947, 22.844], [1.051, 3.949, 23.039], [4.832, 7.449, 24.428], [2.261, 4.228, 19.133], [7.42, 9.2, 23.334], [2.167, 2.2, 23.326], [7.84, 7.085, 16.455], [5.978, 2.2, 24.855], [4.762, 5.757, 21.06], [7.558, 5.686, 21.169], [2.81, 2.163, 21.12], [4.832, 0.448, 24.427], [10.084, 3.949, 24.433], [4.053, 10.408, 17.458], [5.934, 5.361, 17.585], [1.054, 7.449, 23.04], [6.305, 7.451, 23.043], [6.142, 5.616, 19.594], [4.832, 3.949, 24.428], [5.979, 5.699, 24.856], [4.976, 9.203, 21.076], [8.216, 9.061, 16.969], [2.529, 7.533, 19.141], [7.419, 2.201, 23.333], [3.537, 2.198, 24.797], [3.539, 5.701, 24.798], [0.732, 5.698, 24.853], [10.084, 7.449, 24.433], [7.884, 10.439, 18.893], [1.208, 5.949, 19.462], [3.581, 7.445, 22.842], [5.23, 3.742, 19.678], [7.856, 9.173, 21.151], [8.829, 3.948, 22.85], [7.42, 5.7, 23.335], [5.979, 9.202, 24.855], [3.581, 0.292, 20.739], [1.15, 6.216, 17.401], [10.084, 6.155, 14.219], [0.952, 2.242, 17.968], [2.258, 6.434, 14.883], [10.074, 0.674, 14.406], [6.486, 2.223, 17.743], [7.822, 5.285, 16.908], [7.625, 2.175, 21.202], [0.088, 10.387, 19.885], [7.218, 4.118, 15.632], [0.05, 7.715, 19.747], [7.681, 7.517, 19.131], [9.433, 3.13, 14.302], [7.925, 4.474, 18.825], [1.33, 9.12, 14.419], [4.256, 7.018, 16.602], [0.849, 5.561, 15.695], [9.642, 4.713, 16.582], [3.618, 3.082, 14.156], [2.556, 0.221, 18.906]]}, "structure_after_r2SCAN": {"cell_angstrom": [10.5, 10.5, 30.0], "elements": "O O O Si O O Si O O Si Si Si O O Si Si O Si O Si O Si Si Si O O Si O Si O O O Si Si O O Si O O Si O O Si O O O O O O O O O O Si O Si Si O O Si O O O O O O O O Si O O O O Hf Hf O O O O O O O O Hf Hf O O Hf O O O Hf O O O O Hf Hf O O O O Hf O Hf O O O Hf O Hf Hf O O O O O Hf Hf Hf O O O Hf Hf O O Hf O Hf O O O Hf O Hf O O O O Hf O Hf O O Ra O O Ra Ta O O O O O Ra O Ra Ra Ta O Ra O", "tags": "0110111100111100010000100000110111010111101111010000110011100111100010102121122122212112121111111122221112222122121112211221221112222211211222111111111111111111111", "positions_angstrom": [[9.99, 1.163, 5.341], [7.519, 0.627, 13.374], [4.105, 9.259, 13.383], [6.334, 0.602, 7.131], [10.209, 8.154, 9.287], [7.947, 5.564, 12.806], [8.651, 0.038, 14.432], [0.54, 9.486, 11.27], [8.33, 4.993, 7.834], [7.31, 4.896, 9.098], [0.084, 1.759, 9.238], [4.294, 8.602, 9.835], [8.334, 9.402, 10.609], [0.262, 2.955, 10.27], [10.016, 8.405, 7.722], [2.273, 7.023, 6.951], [2.165, 5.665, 6.053], [9.506, 6.072, 12.695], [5.89, 4.426, 8.418], [10.462, 2.546, 6.13], [2.137, 4.033, 8.123], [7.879, 7.685, 5.908], [7.104, 4.483, 11.944], [8.198, 4.75, 6.217], [9.816, 9.944, 7.221], [5.176, 10.099, 6.579], [4.969, 8.501, 6.801], [7.59, 0.715, 6.113], [6.629, 1.467, 12.371], [1.539, 5.188, 10.456], [8.616, 7.689, 7.346], [6.972, 1.191, 10.833], [0.888, 3.992, 11.348], [9.752, 8.623, 10.76], [2.608, 6.528, 8.476], [7.746, 4.123, 10.453], [9.007, 10.452, 5.896], [6.945, 3.048, 12.678], [4.028, 4.882, 9.905], [7.841, 0.265, 9.859], [2.741, 0.275, 11.686], [3.49, 7.952, 6.357], [5.139, 5.893, 10.514], [9.59, 7.404, 11.793], [9.179, 1.062, 9.536], [5.043, 1.183, 12.583], [8.546, 9.016, 5.144], [10.078, 4.753, 11.962], [6.987, 0.029, 8.496], [0.841, 7.789, 7.001], [8.214, 6.169, 5.374], [1.482, 3.083, 5.77], [4.383, 7.276, 10.766], [4.239, 10.276, 12.19], [6.249, 7.796, 6.063], [5.566, 3.624, 7.019], [2.576, 5.127, 9.254], [6.587, 6.23, 9.774], [1.304, 0.71, 9.421], [2.477, 4.132, 6.538], [10.492, 2.224, 7.713], [8.31, 0.641, 15.913], [4.968, 9.746, 10.78], [2.737, 9.071, 9.671], [5.599, 5.111, 11.879], [5.664, 2.043, 7.331], [4.088, 3.887, 6.39], [4.992, 8.235, 8.39], [1.835, 10.148, 10.506], [6.736, 4.058, 5.97], [1.728, 3.358, 12.505], [9.41, 3.754, 5.787], [3.581, 0.545, 22.521], [8.973, 0.689, 20.254], [2.169, 5.802, 23.006], [2.752, 9.172, 16.512], [4.114, 1.54, 16.146], [8.789, 2.303, 24.486], [8.791, 9.299, 24.487], [9.998, 5.521, 20.151], [1.054, 0.552, 22.721], [6.305, 4.053, 22.721], [0.732, 9.303, 24.533], [8.884, 7.412, 20.356], [10.085, 0.551, 24.113], [1.484, 3.779, 15.526], [2.291, 5.888, 20.918], [2.17, 9.302, 23.006], [5.099, 0.501, 18.97], [8.79, 5.803, 24.488], [10.299, 9.228, 17.012], [8.691, 3.968, 20.35], [9.776, 2.523, 19.619], [6.01, 9.445, 17.049], [5.332, 7.561, 19.037], [8.493, 8.971, 14.688], [3.828, 7.623, 20.471], [6.368, 9.314, 19.269], [8.833, 7.546, 22.529], [3.54, 9.3, 24.479], [8.833, 0.547, 22.53], [0.731, 2.303, 24.534], [1.213, 9.164, 18.442], [2.42, 9.308, 20.876], [3.507, 4.126, 20.36], [6.306, 0.554, 22.721], [3.58, 4.049, 22.523], [1.052, 4.052, 22.718], [4.833, 7.552, 24.108], [2.194, 4.333, 18.849], [7.421, 9.303, 23.014], [2.168, 2.303, 23.006], [7.935, 7.095, 16.128], [5.979, 2.302, 24.534], [4.729, 5.796, 20.712], [7.506, 5.834, 20.792], [2.787, 2.242, 20.796], [4.832, 0.551, 24.106], [10.085, 4.051, 24.112], [4.116, 10.42, 17.144], [5.935, 5.591, 17.183], [1.054, 7.551, 22.72], [6.306, 7.553, 22.723], [6.052, 5.609, 19.187], [4.833, 4.052, 24.107], [5.98, 5.802, 24.535], [4.993, 9.328, 20.806], [8.321, 9.083, 16.786], [2.581, 7.597, 18.89], [7.42, 2.303, 23.013], [3.538, 2.3, 24.477], [3.54, 5.803, 24.478], [0.733, 5.801, 24.533], [10.085, 7.551, 24.112], [7.938, 10.609, 18.626], [1.21, 6.065, 19.196], [3.582, 7.548, 22.522], [5.109, 3.8, 19.245], [7.847, 9.271, 20.855], [8.83, 4.05, 22.53], [7.42, 5.803, 23.015], [5.979, 9.304, 24.534], [3.604, 0.377, 20.421], [0.978, 6.444, 17.196], [10.272, 6.238, 14.095], [1.043, 2.257, 17.778], [2.522, 6.235, 14.823], [10.091, 0.509, 13.922], [6.578, 2.206, 17.456], [7.849, 5.31, 16.609], [7.603, 2.291, 20.891], [0.137, 10.51, 19.533], [7.237, 4.157, 15.324], [0.125, 7.861, 19.587], [7.927, 7.867, 18.659], [9.565, 3.017, 14.225], [7.836, 4.528, 18.523], [1.294, 8.991, 14.323], [4.991, 7.428, 15.389], [0.966, 5.559, 15.583], [9.67, 4.685, 16.388], [3.742, 3.418, 14.174], [2.626, 0.227, 18.58]]}, "run_times": ["melt and quench of 2 cells with the learned potential PET-MAD, 64 runs (163 atoms): 2,093 to 5,482 s each on 4 vCPUs (AMD EPYC, Intel Xeon).", "r²SCAN relaxation, 128 runs (163 atoms): 359 to 2,235 s each on 16 vCPUs (AMD EPYC, Intel Xeon).", "HSE06 single point, 4 runs (163 atoms): 521 to 1,198 s each on 16 vCPUs (AMD EPYC, Intel Xeon)."]}